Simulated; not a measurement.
{"formula": "SnO2", "space_group": "P4_2/mnm", "property": "a dopant's or impurity's charge states, levels and formation energy", "of": {"defect": "interstitial Cr"}, "series": ["Guests between the atoms in SnO2 (P4_2/mnm)", "Cr between the atoms in different crystals"], "results": {"r²SCAN": {"method": {"name": "r²SCAN supercell at one k-point, searched from several starting structures in PBEsol, corrected for its size, and set against HSE06's band edges", "program": "VASP 6.6.1 for the supercells and the alignment of the band edges, and our DFT code for the host's permittivities, gap in HSE06 and competing phases, with our own scripts for the search, the relaxations and the size correction", "known_error": "As it's run here, against 10 measured levels of interstitials (all in Si or Ge), this method was 0.08 eV off on average, or 7% of the gap (18% at worst), where guessing mid-gap is 27% off. Any that it didn't find in the gap (2) count as at its edge. That passed our mark. The tests of the method as it's run here weren't blind: the calculation, and our rules for which values count, were refined after results on those cases had been seen, though nothing was fitted to them. Formation energies were checked only for 8 interstitial 3d metals in Si, and were 0.43 eV (16%) from measured ones on average, and mostly too low.", "formation_energies": "They are VASP's, and aren't shifted to our DFT code's, since no repeat in that code gave one. Only one of the host's elements is set by our DFT code's formation energy of the host. VASP's PAW files here are lighter, and on 247 binary compounds such files' formation energies differed from our DFT code's by 2% on average, but by up to 0.6 eV an ion in oxides."}, "values": {"stable_charges": null, "transition_levels": null, "formation_energy_with_fermi_level_at_valence_band_top_eV": null, "formation_energy_with_fermi_level_in_mid_gap_eV": null}}, "HSE06": {"method": {"name": "HSE06 supercell at one k-point, with the atoms relaxed from where r²SCAN left them after a search in PBEsol, and corrected for its size", "program": "Our DFT code, after the semilocal runs in VASP 6.6.1, with our own scripts for the search, the relaxations and the size correction", "known_error": "As it's run here, against 9 measured levels of interstitials (all in Si or Ge), this method was 0.13 eV off on average, or 12% of the gap (28% at worst), where guessing mid-gap is 26% off. Any that it didn't find in the gap (2) count as at its edge. That missed our pass mark, since it lacked over a fifth of the levels. It gave no value for 1 more. The tests of the method as it's run here weren't blind: the calculation, and our rules for which values count, were refined after results on those cases had been seen, though nothing was fitted to them."}, "values": {"stable_charges": null, "transition_levels": null}}, "DD-RSH-CAM": {"method": {"name": "DD-RSH-CAM supercell at one k-point, with the atoms relaxed from where r²SCAN left them after a search in PBEsol, and corrected for its size", "program": "Our DFT code, after the semilocal runs in VASP 6.6.1, with our own scripts for the search, the relaxations and the size correction", "known_error": "As it's run here, against 9 measured levels of interstitials (all in Si or Ge), this method was 0.23 eV off on average, or 20% of the gap (54% at worst), and mostly too high, where guessing mid-gap is 26% off. Any that it didn't find in the gap (2) count as at its edge. That missed our pass mark, since it lacked over a fifth of the levels. It gave no value for 1 more. The tests of the method as it's run here weren't blind: the calculation, and our rules for which values count, were refined after results on those cases had been seen, though nothing was fitted to them."}, "values": {"stable_charges": null, "transition_levels": null}}}, "agreement": "No functional gave this defect settled charges or levels, so there are none to compare. At a charge of +6 their spins differ, with a net moment of 0 μB in r²SCAN, 4 μB in HSE06 and 4 μB in DD-RSH-CAM.", "explaining_quantities": {"about": "These are for the first supercell, and the charges that came out stable, except those whose energy is only an estimate. Each functional relaxes from the last one's structure, and stops once it's predicted to gain under 8 meV more (16 in r²SCAN, after its first step), so distances may be a few hundredths of an Å off its own minimum, or still the last one's. One k-point can split bonds that should be equal, by as much as 6% for a soft centre in a narrow gap, and so a splitting of that size doesn't show a real distortion. A guest's move off its site may be false too. Orbitals are Kohn–Sham ones at the supercell's one k-point, which misses the band edges, and count from that functional's own valence-band top with no correction for the cell's charge, so they aren't transition levels. The nearest atoms needn't all be bonded.", "host_band_edges_on_r²SCAN's_structure_with_the_mean_potentials_aligned": {"r²SCAN": {"valence_band_top_eV": 0.0, "conduction_band_bottom_eV": 1.8}, "HSE06": {"valence_band_top_eV": -0.92, "conduction_band_bottom_eV": 1.93}}, "r²SCAN": {"moments_and_shares": "within VASP's atomic spheres", "by_charge": {"+4": {"is_settled": false, "nearest_atoms_Å": {"O": [1.88, 1.88, 1.94, 1.94, 1.94, 1.94]}, "largest_move_of_a_host_atom_Å": 0.41, "the_cell's_moment_μB": 2, "moment_on_the_guest_μB": 1.93, "highest_filled_orbital": {"eV": -0.34, "percent_on_the_guest": 4}, "lowest_empty_orbital": {"eV": 0.19, "percent_on_the_guest": 68}}, "+3": {"is_settled": false, "nearest_atoms_Å": {"O": [1.9, 1.9, 2.03, 2.03, 2.03, 2.03]}, "largest_move_of_a_host_atom_Å": 0.34, "the_cell's_moment_μB": 3, "moment_on_the_guest_μB": 2.6, "highest_filled_orbital": {"eV": 0.11, "percent_on_the_guest": 71}, "lowest_empty_orbital": {"eV": 2.47, "percent_on_the_guest": 2}}}}, "HSE06": {"moments_and_shares": "Hirshfeld's and Voronoi's, in our DFT code", "by_charge": {"+3": {"is_settled": false, "nearest_atoms_Å": {"O": [1.89, 1.89, 2.03, 2.03, 2.03, 2.03]}, "largest_move_of_a_host_atom_Å": 0.33, "the_cell's_moment_μB": 3, "moment_on_the_guest_μB": 2.7, "highest_filled_orbital": {"eV": -0.13, "percent_on_the_guest": 40}, "lowest_empty_orbital": {"eV": 3.62, "percent_on_the_guest": 1}}}}, "DD-RSH-CAM": {"moments_and_shares": "Hirshfeld's and Voronoi's, in our DFT code", "by_charge": {"+6": {"is_settled": false, "nearest_atoms_Å": {"O": [1.78, 1.78, 1.97, 1.97, 1.98, 1.98]}, "largest_move_of_a_host_atom_Å": 0.38, "the_cell's_moment_μB": 4, "moment_on_the_guest_μB": 1.92, "highest_filled_orbital": {"eV": -0.19, "percent_on_the_guest": 0}, "lowest_empty_orbital": {"eV": 3.79, "percent_on_the_guest": 0}}, "+3": {"is_settled": false, "nearest_atoms_Å": {"O": [1.88, 1.88, 2.03, 2.03, 2.03, 2.03]}, "largest_move_of_a_host_atom_Å": 0.33, "the_cell's_moment_μB": 3, "moment_on_the_guest_μB": 2.74, "highest_filled_orbital": {"eV": -0.29, "percent_on_the_guest": 1}, "lowest_empty_orbital": {"eV": 4.95, "percent_on_the_guest": 1}}}}}, "structure": {"host": {"relaxed_in": "r²SCAN", "relaxed_by": "our DFT code", "cell": {"a": 4.759, "c": 3.201}, "sites": [["Sn", "2a", 0, 0, 0], ["O", "4f", 0.3059, 0.3059, 0]], "starting_structure": "a measured one from the Crystallography Open Database"}, "defect_in_r²SCAN": {"supercell_vectors_Å": [[9.519, 0.0, 0.0], [0.0, 9.519, 0.0], [0.0, 0.0, 9.603]], "the_16_nearest_atoms_from_the_guest_by_charge_Å": {"+4, not settled": [["O", -1.04, 1.57, 0.0], ["O", 1.04, -1.57, 0.0], ["O", -1.2, -0.72, 1.34], ["O", -1.2, -0.72, -1.34], ["O", 1.21, 0.72, 1.34], ["O", 1.2, 0.72, -1.34], ["Sn", 2.72, -0.12, 0.0], ["Sn", -2.72, 0.12, 0.0], ["Sn", -0.01, -2.53, 1.64], ["Sn", -0.01, -2.53, -1.64], ["Sn", 0.01, 2.54, 1.64], ["Sn", 0.01, 2.54, -1.64], ["O", -0.97, -3.28, 0.0], ["O", 0.97, 3.28, 0.0], ["O", -0.91, 1.48, 3.16], ["O", 0.91, -1.48, -3.16]], "+3, not settled": [["O", -1.05, 1.59, 0.0], ["O", 1.05, -1.59, 0.0], ["O", -1.27, -0.76, -1.39], ["O", -1.27, -0.76, 1.39], ["O", 1.27, 0.76, 1.39], ["O", 1.27, 0.76, -1.39], ["Sn", -2.7, 0.09, 0.0], ["Sn", 2.7, -0.08, 0.0], ["Sn", -0.01, -2.52, 1.63], ["Sn", -0.01, -2.52, -1.63], ["Sn", 0.02, 2.52, 1.63], ["Sn", 0.02, 2.52, -1.63], ["O", -0.96, -3.29, 0.0], ["O", 0.97, 3.29, 0.0], ["O", 0.92, -1.49, -3.17], ["O", 0.92, -1.49, 3.17]]}}}, "notes": {"on all the methods": ["Charges from +6 to +2 were calculated, in a supercell of 72 atoms whose images lie 9.5 Å apart. There, at one mean-value k-point, away from Γ, VASP relaxed 32 defect structures with PBEsol, and then, with r²SCAN, the best at each charge that the defect held. A relaxation stops, often at its first step in the second functional, once it is predicted to gain under 4 meV more in the first or 8 meV in the second (16 after its first step), and that gain is counted. One that runs out of steps may have up to 50 meV left. The size correction (after Kumagai and Oba) uses a static permittivity of 9.6 to 12.0 by axis.", "Only its likeliest places were calculated, so a lower one may have been missed.", "A guest that takes a host atom's site, and leaves that atom between the others, can count as this defect too, but the search often misses such forms. The values aren't compared with those of the two as separate defects, which may cost less.", "Only the nearest neighbours are listed, so longer bonds may be left out.", "Every value leaves out spin–orbit coupling, which in r²SCAN hardly changes the host's gap.", "The host was relaxed with its symmetry kept. On a coarser k-mesh that both codes took, VASP's gap with the supercell's PAW files differs from our DFT code's in HSE06 by −0.016 eV (−0.5%), and in DD-RSH-CAM by −0.038 eV (−0.9%).", "DD-RSH-CAM's share of exact exchange comes from the electronic permittivity in r²SCAN, and wasn't made self-consistent. Fitted to the screening in the random-phase approximation on r²SCAN's bands, its inverse range is 1.46 Å⁻¹.", "The search can miss a lower structure. In the quickest 59 settled defects of a random sample, twelve further random starting structures at each charge that they held lowered the least energy at some Fermi level by over 0.1 eV in 8, in r²SCAN's first supercell, and by up to 1.3 eV (26% of that gap). This record's search had no such random structures.", "To scale any error here, 0.1 eV is 3.5% of this crystal's gap in HSE06. The tests and other runs of ours that the methods' notes cite mostly used earlier builds of the programs."], "on r²SCAN": ["The band edges are HSE06's, by our DFT code, 2.9 eV apart, with the top placed by VASP. Aligned by the mean electrostatic potential, HSE06's valence-band top lies 0.92 eV below r²SCAN's, and its conduction-band bottom 0.13 eV above r²SCAN's, whose gap is 1.80 eV with the supercell's settings. Unless it is said below, a deep level stays put while those edges move, so its depth changes by that edge's shift.", "The defect's levels aren't settled, since at a charge of +2 a run didn't finish or didn't settle.", "The study goes on without counting those runs of the defect, so none of the numbers below is settled. That leaves no calculated state at a charge of +2, though one there may be stable. It may lie far lower, so any formation energy below may be far too high, and any charge beyond those that were calculated is a guess. As the Fermi level rises through the gap, the defect's charge goes from +4 to +3, then +2, then +1, then 0. (+4/+3) lies 0.05 eV above the valence-band top and 2.80 eV below the conduction-band bottom. (+3/+2) isn't settled: at a charge of +2, a state that holds its electron may be missing. (+2/+1) isn't settled: at a charge of +2, a state that holds its electron may be missing. (+1/0) isn't settled: at a charge of +1, a further electron may well be held like the one before it, but this method can't show by how much. It isn't known whether the defect can turn negative.", "At a charge of +4, with two unpaired electrons and 88% of the atoms' spin on one Cr, it has 6 O at 1.88 to 1.94 Å. At a charge of +3, with three unpaired electrons and 96% of the atoms' spin on one Cr, it has 6 O at 1.90 to 2.03 Å.", "Formation energy, not settled: −0.84 eV with the Fermi level in mid-gap (−5.17 eV at the valence-band top and 3.09 eV or less at the conduction-band bottom), under the conditions of growth that favour the defect most, with a chemical potential, counted from the element at 0 K, of −1.93 eV for Cr, in equilibrium with elemental Sn and solid Cr₂O₃ from the Materials Project. Where the energy is below zero, the defect would form until it had moved the Fermi level.", "At a charge of +4 at least one starting structure didn't settle, or moved atoms too far out for this cell, and is left out. Where Cr has a partly filled d or f shell, its levels are less sure, since r²SCAN misplaces such a shell. At a charge of +5 a state with three unpaired electrons lay lowest in PBEsol, but had some of its charge in a band. So the one that was kept, with one unpaired electron, may be an excited state, and that charge more stable than it seems. That near the valence-band top, and at so high a charge, (+4/+3) may not lie in the gap at all, given the error of the correction for the cell's size.", "The chemical potentials rest on energies at 0 K in r²SCAN, by our DFT code, of the elements, the host and any competing phases, each relaxed within its symmetry and searched for lower magnetic states in small cells. Those phases were picked from lists of known and predicted crystals by earlier calculations and learned potentials' estimates, so one may have been missed. Unmeasured cells that seem to be only the host with a little of the guest weren't counted."], "on HSE06": ["The defect's levels aren't settled, since at a charge of +2 a run didn't finish or didn't settle. The study goes on without counting those runs of the defect, so none of the numbers below is settled. That leaves no calculated state at a charge of +2, though one there may be stable. It may lie far lower, so any formation energy below may be far too high, and any charge beyond those that were calculated is a guess.", "Our DFT code then relaxed the perfect cell and six of the defect's structures in HSE06, on the same lattice. The perfect cell's atoms hardly moved. The valence-band top and the gap of 2.86 eV are HSE06's by our DFT code for the crystal's own cell, whose atoms were relaxed likewise, but on a k-mesh and with its symmetry kept. That widened the gap by 0.01 eV.", "At each structure's end our DFT code searched for a lower electronic state, with the net spin free. The atoms were held in that search, so it can miss a state that is lower only once they have moved. For the states that count it found none more than 0.03 eV lower.", "As the Fermi level rises through the gap, the defect's charge goes from +3 to +2, then +1, then 0. (+3/+2) isn't settled: at a charge of +2, a state that holds its electron may be missing. (+2/+1) isn't settled: at a charge of +2, a state that holds its electron may be missing. (+1/0) isn't settled: at a charge of +1, a further electron may well be held like the one before it, but this method can't show by how much. It isn't known whether the defect can turn negative.", "Counting from the valence-band top, the study from r²SCAN's energies, in HSE06's gap of 2.85 eV on r²SCAN's structure, has (+4/+3) at 0.05 eV; (+3/+2) not settled; (+2/+1) not settled; (+1/0) not settled.", "At a charge of +3, with three unpaired electrons and 90% of the atoms' spin on one Cr, it has 6 O at 1.89 to 2.03 Å.", "The defect's own relaxation in HSE06 gained 0.92 eV at +6, 0.11 eV at +5, 0.05 eV at +4 and 0.02 eV at +3.", "At a charge of +4 at least one starting structure didn't settle, or moved atoms too far out for this cell, and is left out. Where Cr has a partly filled d or f shell, its levels are less sure, since its starting structures and spins come from semilocal functionals, and a hybrid too can misplace such a shell."], "on DD-RSH-CAM": ["The defect's levels aren't settled, since at a charge of +2 a run didn't finish or didn't settle. The study goes on without counting those runs of the defect, so none of the numbers below is settled. That leaves no calculated state at a charge of +2, though one there may be stable. It may lie far lower, so any formation energy below may be far too high, and any charge beyond those that were calculated is a guess.", "Our DFT code then relaxed the perfect cell and six of the defect's structures in DD-RSH-CAM, on the same lattice. The perfect cell's atoms moved by up to 0.01 Å, which gained 0.02 eV, and the defect's structures were given the same moves beforehand. The valence-band top and the gap of 4.14 eV are DD-RSH-CAM's by our DFT code for the crystal's own cell, whose atoms were relaxed likewise, but on a k-mesh and with its symmetry kept. That widened the gap by 0.02 eV. DD-RSH-CAM's share of exact exchange falls from 100% at short range to 24% at long range, which is the inverse of the crystal's electronic permittivity, and is half way between at 0.3 Å.", "At each structure's end our DFT code searched for a lower electronic state, with the net spin free. The atoms were held in that search, so it can miss a state that is lower only once they have moved. At a charge of +6 the state that counts is that search's, with four unpaired electrons, and lies 0.06 eV below the state with four unpaired electrons from which the search began, which is part of its gain on relaxing.", "As the Fermi level rises through the gap, the defect's charge goes from +6 to +3, then +2, then +1, then 0. (+6/+3) lies 0.54 eV above the valence-band top and 3.60 eV below the conduction-band bottom. It takes more than one electron at once (negative U), and there the charge +5 lies 0.33 eV higher and +4 lies 0.57 eV higher. (+3/+2) isn't settled: at a charge of +2, a state that holds its electron may be missing. (+2/+1) isn't settled: at a charge of +2, a state that holds its electron may be missing. (+1/0) isn't settled: at a charge of +1, a further electron may well be held like the one before it, but this method can't show by how much. It isn't known whether the defect can turn negative.", "Counting from the valence-band top, the study from r²SCAN's energies, in HSE06's gap of 2.9 eV, has (+4/+3) at 0.05 eV; (+3/+2) not settled; (+2/+1) not settled; (+1/0) not settled. That puts (+4/+3) 2.80 eV below HSE06's conduction-band bottom.", "At a charge of +3, with three unpaired electrons and 92% of the atoms' spin on one Cr, it has 6 O at 1.88 to 2.03 Å. At a charge of +6, with four unpaired electrons and 92% of the atoms' spin on one Cr and two O, it has 6 O at 1.78 to 1.98 Å.", "The defect's own relaxation in DD-RSH-CAM gained 1.85 eV at +6, 0.99 eV at +5, 0.18 eV at +4 and 0.09 eV at +3.", "At a charge of +6 the defect can capture an electron from the conduction-band bottom, which frees 3.27 eV. Its luminescence isn't settled, since with the atoms held the charge of +5 came out below its relaxed state, so these numbers are only for information. The relaxation is 0.33 eV within the cell, and −0.18 eV with the correction for its size, which would put the emission's peak at 3.45 eV. This capture is at the level (+6/+5), 0.87 eV above the valence-band top and 3.27 eV below the conduction-band bottom. That isn't among the levels above, since the state at a charge of +5 misses being stable by 0.33 eV where it comes nearest. In that state, with three unpaired electrons and 92% of the atoms' spin on one Cr and one O, it has 6 O at 1.82 to 1.95 Å.", "At a charge of +4 at least one starting structure didn't settle, or moved atoms too far out for this cell, and is left out. Where Cr has a partly filled d or f shell, its levels are less sure, since its starting structures and spins come from semilocal functionals, and a hybrid too can misplace such a shell. At a charge of +6 the correction for the cell's size is 4.4 eV. It takes the charge as a point, and hasn't been tested here at so high a charge, so what rests on that state is less sure than usual."]}, "run_times": ["HSE06 single point, with a search for lower states, in our DFT code (72 atoms): 282 s on 8 vCPUs (AMD EPYC).", "HSE06 relaxation, with a search for lower states, in our DFT code (72 atoms): 135 s on 8 vCPUs (AMD EPYC).", "HSE06 band edges of the host in our DFT code (6 atoms): 7 s on 16 vCPUs (AMD EPYC).", "HSE06 relaxation of the host's own cell in our DFT code (6 atoms): 16 s on 8 vCPUs (AMD EPYC).", "HSE06 band edges of the host in our DFT code (6 atoms): 15 s on 8 vCPUs (AMD EPYC).", "HSE06 relaxation, with a search for lower states, in our DFT code, 7 runs (72 to 73 atoms): 12 to 73 s each on one H200.", "DD-RSH-CAM single point, with a search for lower states, in our DFT code (72 atoms): 334 s on 8 vCPUs (AMD EPYC).", "DD-RSH-CAM relaxation, with a search for lower states, in our DFT code (72 atoms): 217 s on 8 vCPUs (AMD EPYC).", "DD-RSH-CAM band edges of the host in our DFT code (6 atoms): 11 s on 16 vCPUs (AMD EPYC).", "DD-RSH-CAM relaxation of the host's own cell in our DFT code (6 atoms): 16 s on 8 vCPUs (AMD EPYC).", "DD-RSH-CAM band edges of the host in our DFT code (6 atoms): 15 s on 8 vCPUs (AMD EPYC).", "DD-RSH-CAM relaxation, with a search for lower states, in our DFT code, 7 runs (72 to 73 atoms): 15 to 148 s each on one H200.", "DD-RSH-CAM single point, with a search for lower states, in our DFT code (73 atoms): 65 s on one H200."]}